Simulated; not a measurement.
{"fragment": "CH3CH(CH3)NC(CH2)NC(CH2)CH3", "formula": "C8H14N2", "face": "η₂-CuAl(001)", "about": "Part of a network of reactions for the thermal atomic layer deposition of CuAl on itself. The slab was cut from the crystal at rev-vdW-DF2's lattice (a = 12.064, b = 4.085, c = 6.914 Å), and is 11.3 Å thick, with its lowest 70% of atoms held and Al and Cu outermost. That cell is monoclinic, with β = 124.9°. In rev-vdW-DF2 it had the lowest surface energy of 43 endings of 6 low-index faces that aren't polar, each in its smallest cell, at chemical potentials midway between those of the film's equilibria with its two neighbouring solids. In rev-vdW-DF2's tests of this slab with Cl, CO and an adatom, a finer k-mesh than the energies' moved an energy of adsorption by up to 0.02 eV (1.6%), a wider cell (where the site was the same) by 0.01 eV (1.1%), and more held layers by 0.05 eV (3.6%), where the percentages are of those energies' mean size. The film is taken to be this form of the crystal, though it may grow in another, or be amorphous.", "method": "Plane-wave PAW DFT. rev-vdW-DF2 made the structures and vibrations, from starts that learned potentials proposed, and r²SCAN+rVV10, optB88-vdW and RPBE are single points on those structures. optB88-vdW is close kin to rev-vdW-DF2, so their agreement shows little, and RPBE has no dispersion, so it binds large fragments too weakly. A star marks what is adsorbed. Each fragment is alone in its cell on a clean face, where a film that grows is crowded and rough. Energies are electronic, with no zero-point energy unless they say so. The slab is Al72Cu66, with its lowest 96 atoms held, in a cell of 1.48 nm² by 30 Å, with a dipole correction. Its k-mesh is 2×2 shifted for structures and 3×3 shifted for energies, which are extrapolated from a Gaussian smearing of 0.2 eV. Each energy had a search for lower electronic states. rev-vdW-DF2's also tested for a magnet, and the other methods have spin only where it found one. Free molecules and solids were relaxed in rev-vdW-DF2 too, in cells and meshes of their own, and each method has one cutoff for them and the slab. Atoms count as bonded within 1.22 times the sum of their covalent radii plus 0.1 Å, and hollows of different stacking aren't told apart. Wavenumbers are with the slab held still, so by the reduced mass the stretch of a bond to one of its atoms is too low, by up to about half where that atom is much the lighter.", "search": "The learned potential PET-MAD relaxed 112 starts, which were made by docking it at random sites. It then tried 96 changes to the lowest. Another learned potential relaxed 144 more starts. DFT relaxed 4 of the proposed structures.", "known_errors": ["Against 9 binding energies of H, O and small molecules on Ru, Rh and Ir, derived from measurements, the mean absolute error was 0.33 eV (29% of the mean size) in rev-vdW-DF2, 0.49 (43%) in r²SCAN+rVV10, 0.33 (29%) in optB88-vdW and 0.29 (25%) in RPBE. In rev-vdW-DF2, all of them were too strong. RPBE's error is mostly that of NH₃ and two alkanes, which it binds too weakly or not at all. In rev-vdW-DF2, 7 differences between them of over 0.2 eV (0.61 on average) were 25% off, and 100% had the right sign. So rev-vdW-DF2 missed our pass mark (0.2 eV and 25%, with differences under 50% off and 85% right in sign). Trends between faces are barely tested. No measured case had a halogen, a precursor or a large ligand, or was on Mo or a compound.", "A random 75 early fragments were searched again, about three times as hard and from another seed. In rev-vdW-DF2 that found a state over 0.1 eV lower (3% of a mean formation energy) in 6 of them, by at most 0.8 eV. The larger ones among them had had about 50 to 65 starts on PET-MAD, where later ones have 112."], "first_starts_that_became_something_else_on_PET-MAD": {"cyclo[C(CH2)N(CH(CH3)2)CH2C(CH3)N]*": 1, "cyclo[C(CH2)(NCH(CH3)2)CH2C(CH3)N]*": 1, "cyclo[C(CH2)(CH3)N(CH(CH3)2)C(CH2)N]*": 1}, "formation_energy_eV": {"reaction": "8 CH4(g) + 2 NH3(g) → CH3CH(CH3)NC(CH2)NC(CH2)CH3* + 12 H2(g)", "rev-vdW-DF2": 5.8, "r²SCAN+rVV10": 6.81, "optB88-vdW": 5.46, "RPBE": 9.0, "range": "3.54 eV, 52% of their mean size (1.35 eV without RPBE)", "signs": "agree"}, "in_rev-vdW-DF2": {"bonded": "C to 1 Al; N to 1 Al (×2)", "bonds_to_the_slab_Å": {"C1–Al(s)": [2.1], "N9–Al(s)": [1.96], "N14–Al(s)": [1.93]}, "own_bonds_Å": {"C1–C4": 1.43, "C4–C5": 1.5, "C4–N9": 1.33, "N9–C10": 1.45, "C10–C11": 1.36, "C10–N14": 1.38, "N14–C15": 1.49, "C15–C17": 1.53, "C15–C21": 1.53}, "bader_charge_e": -1.69, "bader_charges_e": {"C1": -0.52, "C4": 0.54, "C5": 0.01, "N9": -1.39, "C10": 0.67, "C11": -0.09, "N14": -1.35, "C15": 0.35, "C17": 0.01, "C21": 0.01}, "work_function_eV": {"clean": 4.1, "with_it": 3.67}, "largest_move_of_a_slab_atom_Å": 0.46, "poses_and_their_eV_above_it_on_the_structures_mesh": [["C to 1 Al; N to 1 Al (×2)", 0.0], ["C to 1 Al (×2); N to 1 Al; N to 1 Al and 1 Cu", 0.34]], "structure_Å": "C1 0.00 0.00 2.06; H2 0.71 -0.45 2.76; H3 -0.74 -0.73 1.69; C4 -0.57 1.23 2.51; C5 0.13 1.96 3.63; H6 -0.56 2.56 4.23; H7 0.65 1.24 4.27; H8 0.88 2.64 3.19; N9 -1.62 1.77 1.89; C10 -2.11 3.04 2.39; C11 -3.31 3.01 3.03; H12 -3.78 2.06 3.25; H13 -3.80 3.91 3.40; N14 -1.28 4.11 2.13; C15 -1.37 5.20 3.14; H16 -1.63 4.70 4.09; C17 -2.45 6.26 2.88; H18 -2.16 6.92 2.04; H19 -2.59 6.89 3.77; H20 -3.43 5.81 2.62; C21 -0.01 5.87 3.33; H22 -0.06 6.60 4.15; H23 0.77 5.14 3.56; H24 0.30 6.42 2.42; Al(s) 0.97 0.36 0.23; Al(s) -2.44 1.31 0.18; Al(s) -0.43 4.21 0.41"}, "run_times": ["a search for a fragment's poses with the learned potential PET-MAD (162 atoms): 3,716 s on 16 vCPUs (Intel Xeon).", "relaxations with a learned potential, and not DFT (162 atoms): 47 s on one shared H100.", "rev-vdW-DF2 relaxation of a slab, 5 runs (138 to 162 atoms): 83 to 1,392 s each on 16 vCPUs (AMD EPYC, Intel Xeon).", "rev-vdW-DF2 single point on a slab, with a search for lower electronic states, 3 runs (138 to 162 atoms): 58 to 2,283 s each on 16 vCPUs (AMD EPYC, Intel Xeon).", "r²SCAN+rVV10 single point on a slab, with a search for lower electronic states, 2 runs (138 to 162 atoms): 311 to 386 s each on 16 vCPUs (AMD EPYC).", "optB88-vdW single point on a slab, with a search for lower electronic states, 2 runs (138 to 162 atoms): 238 to 293 s each on 16 vCPUs (Intel Xeon).", "RPBE single point on a slab, with a search for lower electronic states, 2 runs (138 to 162 atoms): 166 to 167 s each on 16 vCPUs (Intel Xeon).", "rev-vdW-DF2 force constants of an adsorbate by finite differences in the DFT code, 4 runs (162 atoms): 1,291 to 2,957 s each on 16 vCPUs (AMD EPYC, Intel Xeon)."]}